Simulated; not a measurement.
{"formula": "Sc2HfN3", "space_group": "P-3m1", "property": "plasma frequency and Fermi velocity", "method": {"name": "r²SCAN", "program": "The DFT code and BoltzTraP2 26.3.1", "known_error": "In our tests on 28 metals, its plasma frequencies missed the measured ones by 13% in the median and were mostly too high, most of all in the magnets Fe and FeSn, at 1.7 and 2.6 times the measured."}, "notes": ["BoltzTraP2 interpolated the bands from 303 irreducible k-points. The sums over the Fermi surface are at 300 K, without spin–orbit coupling. The plasma frequency is Drude's, unscreened. All electrons are taken to have one mean free path λ, which isn't calculated. Correlations that make electrons heavier are left out."], "values": {"plasma_frequency_eV": 5.36, "rms_fermi_velocity_1e5_m_per_s": 8.55, "resistivity_times_mean_free_path_1e-16_ohm_m2": 15.0, "lowest_plasma_frequency_eV": 4.44, "highest_plasma_frequency_eV": 5.76, "resistivity_times_mean_free_path_along_best_axis_1e-16_ohm_m2": 13.2, "resistivity_times_mean_free_path_along_worst_axis_1e-16_ohm_m2": 20.7}, "structure": {"cell": {"a": 3.185, "c": 7.808}, "sites": [["Sc", "2d", "1/3", "2/3", 0.3373], ["Hf", "1a", 0, 0, 0], ["N", "1b", 0, 0, 0.5], ["N", "2d", "1/3", "2/3", 0.8372]], "relaxed_in": "r²SCAN", "starting_structure": "a calculated one from the Open Quantum Materials Database"}, "ground_state": {"method": "r²SCAN", "program": "dft", "energy_above_hull_meV_per_atom": 13, "magnetic_order": "none"}, "notes_on_the_results": {"notes": ["The plasma frequency is 5.76 eV in the ab plane and 4.44 along c, with a root mean square of 5.36. On their own k-mesh, these sums have 0.17 states per eV and atom at the Fermi level.", "The resistivity times λ is 13.2 × 10⁻¹⁶ Ω m² in the ab plane and 20.7 along c, with a harmonic mean of 15.0."]}, "run_times": {"this_property": ["r²SCAN single point with band energies, 3 runs (6 atoms, 576 k-points): from 12 s (bands at 119 k-points) to 16 s (bands at 320 k-points) on 4 vCPUs (AMD EPYC), summing to 43 s.", "BoltzTraP2, band interpolation and Boltzmann transport, 2 runs (6 atoms, 2 bands): 6 s (119 irreducible k-points) and 6 s (303 irreducible k-points) on 4 vCPUs (AMD EPYC).", "Together these used 3.7 vCPU-minutes."]}}